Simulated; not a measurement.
{"formula": "La3Rh8Au", "space_group": "R-3m", "property": "Mössbauer parameters", "of": {"nucleus": "197Au"}, "method": {"name": "r²SCAN", "program": "dft", "known_error": "Those of linear gold(I) were 11 to 38% too small, and those of square-planar gold(III) up to 1.9 mm/s off, most of all where the measured one is near zero."}, "notes": ["Spin–orbit coupling is left out, which can move the gradients at and beside Au. In our tests it moved some heavy elements' by next to nothing, and Bi's in Bi₂Se₃ by over half.", "The line was fitted to shifts from −1.47 to +2.45 mm/s, so one outside that range may be further off."], "structure": {"cell": {"a": 5.364, "c": 26.661}, "sites": [["La", "3a", 0, 0, 0], ["La", "6c", 0, 0, 0.1349], ["Rh", "6c", 0, 0, 0.3324], ["Rh", "18h", 0.1659, 0.8341, 0.2535], ["Au", "3b", 0, 0, 0.5]], "relaxed_in": "r²SCAN", "starting_structure": "a guess, made by putting other elements into another crystal's structure, and relaxing or resizing it with learned potentials"}, "values": {"sites": {"Au": {"isomer_shift_mm_per_s": null, "quadrupole_splitting_mm_per_s": -3.79, "Vzz_1e21_V_per_m2": -35.7, "asymmetry": 0, "Vzz_axis": "along c"}}}, "ground_state": {"method": "r²SCAN", "program": "dft", "energy_above_hull_meV_per_atom": 0, "magnetic_order": "none"}, "notes_on_the_results": {"notes": ["The parameters are for atoms at rest. Velocities are for the γ ray of 77.3 keV. The splitting has the sign of eQVzz, for the ground level's tabulated quadrupole moment Q of +547 mb (Stone, IAEA, INDC(NDS)-0833, 2021).", "At Au the isomer shift comes out as +5.12 mm/s.", "By Löwdin's projections in the DFT code, Au's d orbitals hold 9.54 electrons, and dxy + dx²−y² − (dxz + dyz)/2 − dz² is +0.03, with z along the axis of Vzz. These counts move charge from anions to cations, so they compare only between sites with like neighbours, and to about 0.03 electron. A positive imbalance makes Vzz more positive, but uneven p orbitals, which aren't counted, often outweigh it.", "The isomer shift is against a source in Pt, from the density at the nucleus by a straight line that is fitted to the measured shifts of 12 sites. It misses those by nearly a fifth of their range, so the shift isn't given as a value."]}, "run_times": {"this_property": ["r²SCAN single point with electric field gradients (12 atoms, 864 k-points): 2.3 min on 4 vCPUs (Intel Xeon).", "r²SCAN single point with electric field gradients on a coarser k-mesh as a check (12 atoms, 500 k-points): 41 s on 4 vCPUs (Intel Xeon).", "r²SCAN single point (12 atoms, 500 k-points): 57 s on 4 vCPUs (Intel Xeon).", "Together these used 16 vCPU-minutes."]}}